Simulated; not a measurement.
{"formula": "Y6CrGe2S14", "space_group": "P1", "property": "altermagnetism and spin splitting", "method": {"name": "r²SCAN", "program": "dft", "known_error": "Its classing of a given order agreed with a second analysis for all 137 antiferromagnets in our tests, so it is as sure as the calculated order and structure."}, "notes": ["The remaining notes are on the crystal's structure and ground state.", "r²SCAN can choose the wrong magnetic order, or give one to a crystal that really has none."], "caution": "The crystal's structure or ground state is in some doubt; see the notes after the results.", "values": {"is_altermagnet": false, "largest_spin_moment_within_a_sphere_μB": 3.28}, "structure": {"cell": {"a": 5.9, "b": 9.682, "c": 9.78, "alpha": 60.57, "beta": 89.5, "gamma": 89.98}, "sites": [["Y", "1a", 0, 0, 0], ["Y", "1a", 0.0004, 0.9202, 0.5783], ["Y", "1a", 0.0026, 0.4939, 0.0763], ["Y", "1a", 0.5039, 0.362, 0.8505], ["Y", "1a", 0.5087, 0.2763, 0.4364], ["Y", "1a", 0.5094, 0.779, 0.3577], ["Cr", "1a", 0.3128, 0.1412, 0.2108], ["Ge", "1a", 0.4225, 0.8067, 0.8828], ["Ge", "1a", 0.9317, 0.47, 0.5489], ["S", "1a", 0.0657, 0.2926, 0.9568], ["S", "1a", 0.0815, 0.2363, 0.3593], ["S", "1a", 0.0822, 0.8984, 0.3154], ["S", "1a", 0.2633, 0.7144, 0.1184], ["S", "1a", 0.2648, 0.0436, 0.7412], ["S", "1a", 0.265, 0.6601, 0.7917], ["S", "1a", 0.3034, 0.4736, 0.5462], ["S", "1a", 0.5479, 0.3837, 0.118], ["S", "1a", 0.5502, 0.0424, 0.0682], ["S", "1a", 0.5648, 0.983, 0.476], ["S", "1a", 0.7718, 0.233, 0.6918], ["S", "1a", 0.7723, 0.6196, 0.6365], ["S", "1a", 0.7761, 0.5615, 0.3134], ["S", "1a", 0.795, 0.8029, 0.8873]], "relaxed_in": "r²SCAN", "starting_structure": "a calculated one from the Alexandria database"}, "ground_state": {"method": "r²SCAN", "program": "dft", "energy_above_hull_meV_per_atom": 16, "magnetic_order": "antiferromagnetic"}, "notes_on_the_results": {"notes": ["In the calculated order, spins are opposed in all of the Cr–Cr pairs at 5.90 Å. The real crystal's pattern can be another.", "It isn't an altermagnet, since a translation takes one spin's atoms to the other's, which makes the two spins' bands the same at every k-point. None of the orders that were searched is one.", "The remaining notes are on the crystal's structure and ground state.", "The crystal's relaxation began in space group P3 with 23 atoms in the primitive cell, and didn't keep that symmetry.", "Without a U, the gap in r²SCAN of a compound with moments on an open d shell can be several times too narrow."]}}